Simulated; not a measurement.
{"formula": "Hf2Fe2Ir2ZnAl", "space_group": "P-4m2", "property": "relaxed structure and formation energy", "method": {"name": "r²SCAN", "program": "dft", "known_error": "On magnetic metals in our tests, it missed measured formation enthalpies by 0.08 eV per atom and volumes by 2% on average. Its competing phases and elements may have used any of our builds. Put on one zero, their energies agreed within 0.13 meV per atom in nine of ten, but about one magnetic run in fifty ended in another state."}, "notes": ["A learned potential took the relaxation's first steps, and DFT finished it. No distortion of lower symmetry was looked for, except any that an order of spins or orbitals brings, so the crystal may be unstable against one.", "The values with spin–orbit coupling rest on a further run, with no atom moved and the spins started along c. All the others leave it out.", "The hull is built from a list of measured and predicted phases of these elements, in the same method. Most of those were relaxed by a learned potential and then loosely by DFT, which in a few left the potential's cell as it was.", "In our tests the cohesive energies of 22 transition metals missed by 0.4 eV per atom on average, and a compound carries its elements' errors in proportion.", "The states at the Fermi level are averaged over about 0.1 eV.", "A label such as Hf1 counts that element's sites, in the structure's order.", "Our list of phases has no other structure of this formula, so none was compared.", "r²SCAN puts the magnetic metals Cr, Fe and Co too low in energy beside many of their compounds, so one that has been made can seem unstable, most of all where that element is among its competing phases. In our tests, the formation energies of CoSb, Co₂P, Zr₂Co, HfCo₂, FeGe, FeSi and Cr₃Si lay about 0.1 to 0.2 eV per atom above measured ones, but those of Pt's alloys with Cr or Fe (CrPt₃, FePt, FePt₃ and Fe₃Pt) lay about as far below.", "r²SCAN can give a metal moments that are too large, or that the real one lacks, and can choose the wrong order."], "values": {"formation_energy_eV_per_atom": -0.544, "energy_above_hull_meV_per_atom": 146, "cohesive_energy_eV_per_atom": 5.71, "band_gap_eV": 0.0, "states_at_fermi_level_per_eV_per_atom": 0.25, "unenhanced_sommerfeld_coefficient_mJ_per_K2_per_mol_of_atoms": 0.59, "density_g_per_cm3": 13.0, "volume_Å3_per_atom": 15.09, "magnetic_order": "antiferromagnetic", "kind_of_order_is_decided_in_this_method": true, "net_moment_μB_per_formula_unit": 0.0, "formation_energy_with_spin_orbit_eV_per_atom": -0.546, "band_gap_with_spin_orbit_eV": 0.0, "states_at_fermi_level_with_spin_orbit_per_eV_per_atom": 0.27, "dimensions_of_bonding": 3, "is_polar": false, "nearest_neighbours_Å": {"Hf–Ir": 2.67, "Ir–Al": 2.67, "Hf–Fe": 2.69, "Fe–Zn": 2.7}, "neighbours": {"Hf1": "4 Fe at 2.70 Å, 4 Ir at 2.73 Å, 2 Al at 3.02 Å and 4 Zn at 3.16 Å", "Hf2": "4 Ir at 2.67 Å, 4 Fe at 2.69 Å, 2 Zn at 3.02 Å and 4 Al at 3.16 Å", "Fe": "4 Hf (2 at 2.69 and 2 at 2.70 Å), 2 Al at 2.69 Å, 2 Zn at 2.70 Å and 6 Ir (1 at 2.96, 1 at 3.08 and 4 at 3.16 Å)", "Ir": "4 Hf (2 at 2.67 and 2 at 2.73 Å), 2 Al at 2.67 Å, 2 Zn at 2.73 Å and 6 Fe (1 at 2.96, 1 at 3.08 and 4 at 3.16 Å)", "Zn": "4 Fe at 2.70 Å, 4 Ir at 2.73 Å and 6 Hf (2 at 3.02 and 4 at 3.16 Å)", "Al": "4 Ir at 2.67 Å, 4 Fe at 2.69 Å and 6 Hf (2 at 3.02 and 4 at 3.16 Å)"}, "lowest_mixture_of_other_formulas": [{"formula": "HfIrAl", "space_group": "Pnma", "share_of_atoms": 0.375, "formation_energy_eV_per_atom": -1.016, "structure_is_from": "OQMD"}, {"formula": "HfIrZn", "space_group": "Cmcm", "share_of_atoms": 0.375, "formation_energy_eV_per_atom": -0.824, "structure_is_from": "OQMD"}, {"formula": "Fe", "share_of_atoms": 0.25}], "energy_above_that_mixture_meV_per_atom": 146}, "structure": {"cell": {"a": 4.471, "c": 6.041}, "sites": [["Hf", "1a", 0, 0, 0], ["Hf", "1c", 0.5, 0.5, 0.5], ["Fe", "2g", 0, 0.5, 0.251], ["Ir", "2g", 0, 0.5, 0.7409], ["Zn", "1b", 0.5, 0.5, 0], ["Al", "1d", 0, 0, 0.5]], "relaxed_in": "r²SCAN", "before_relaxation": {"source": "a calculated one from the Open Quantum Materials Database", "space_group": "P-4m2", "cell": {"a": 4.372, "c": 6.171}, "sites": [["Hf", "1a", 0, 0, 0], ["Hf", "1c", 0.5, 0.5, 0.5], ["Fe", "2g", 0, 0.5, 0.2518], ["Ir", "2g", 0, 0.5, 0.7444], ["Zn", "1b", 0.5, 0.5, 0], ["Al", "1d", 0, 0, 0.5]]}}, "notes_on_the_results": {"notes": ["The formation energy is relative to hcp Hf, ferromagnetic bcc Fe, fcc Ir, hcp Zn and fcc Al.", "Its electrons could fill whole bands, but these overlap the next by at least 0.93 eV."]}, "run_times": {"relaxation_and_ground_state": ["The learned potential PET-OMat, first guess at the structure, which DFT may not use (8 atoms): 7 s on 4 vCPUs (Intel Xeon).", "r²SCAN single point, 13 runs: from 10 s (8 atoms, 392 k-points, light settings) to 45 s (8 atoms, 360 k-points, spin-polarised, light settings) on 4 vCPUs (AMD EPYC), summing to 5.4 min.", "r²SCAN single point, 9 runs (spin-polarised): from 16 s (8 atoms, 768 k-points) to 2.0 min (32 atoms, 128 k-points, light settings) on 16 vCPUs, summing to 6.8 min.", "r²SCAN relaxation, 5 runs (spin-polarised): from 13 s (8 atoms, 294 k-points, 4 steps) to 64 s (32 atoms, 72 k-points, 5 steps) on 16 vCPUs, summing to 3.0 min.", "r²SCAN single point with band energies (16 atoms, 384 k-points, bands at 111 k-points, spin-polarised): 57 s on 16 vCPUs (AMD EPYC).", "r²SCAN single point with density of states (16 atoms, 147 k-points, 1,176-point k-mesh for the density of states, spin-polarised): 97 s on 16 vCPUs (Intel Xeon).", "r²SCAN+SOC single point with density of states (16 atoms, 147 k-points, 1,176-point k-mesh for the density of states): 93 s on 16 vCPUs (AMD EPYC).", "Together these used 4.1 vCPU-hours."]}}